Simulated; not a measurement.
{"formula": "Ba2NpTaO6", "space_group": "C2/m", "property": "orbital make-up of the electronic states", "method": {"name": "r²SCAN+U (U = 1 eV on Np), with Löwdin's projections of the states", "program": "dft", "known_error": "We haven't tested it with a U on an f shell, and without a U another choice of orbitals often changes a share by 10 to 60% of itself, and typically moves a centre by 0.1 eV, or by 0.3 for an early metal's d and 0.7 for a metal's p."}, "notes": ["The DFT code projects the states on free atoms' orbitals, made orthogonal by Löwdin's method, and our own script averages over energy, so counts and shares are approximate.", "A shell's centre is the mean energy of the middle 80% of its filled states, over all its element's atoms, and its marks are the means around their 10% and 90% points. Its count includes its share of the bonds, so a formally empty shell has one too.", "What a shell has below the lowest energy that is counted, as in the 2s bands of N, O and F, is left out, so its count can be short.", "Energies are from the valence-band top, and states are counted down to −12 eV, or −17 for Ba 5p. A shell may have gaps between its marks, so its centre is a mean and needn't be a level. Weight in a distant band can pull a mark far out, and the centre too.", "The U lowers the filled states of the shell that it acts on and raises the empty ones, so these figures depend on its size.", "In reality the 5f states of Np are much changed by spin–orbit coupling and by correlation, which are left out, so their figures are only a rough guide.", "The shares of the highest filled and the lowest empty state are means over any states that are degenerate with them. Those within 0.3 eV can differ, since a flatter band nearby can outweigh that state.", "The rest of the states lies in shells that aren't named, such as most elements' outer s, or in no orbital, as between the atoms. Most metals' empty p shells aren't projected on, so their neighbours' counts and shares take in part of that weight.", "The empty d shell of Ba is projected on for the shares, and not for the counts.", "The d shells of Ba and Np are wide enough to take in part of the neighbours' states, so their weight in the filled states can be too high.", "These states are calculated without spin–orbit coupling, which would split Ba 5p and Ta 5d.", "The remaining notes are on the crystal's structure and ground state.", "The ground state's moments on neptunium are the spins alone, without the orbital moments that spin–orbit coupling brings. The real moments on neptunium, and their order, may be quite different, or they may vanish.", "With spin–orbit coupling a gap in r²SCAN+U is usually too narrow, so it needn't be nearer the real one than the gap without.", "r²SCAN+U can choose the wrong magnetic order, or give one to a crystal that really has none."], "caution": "The crystal's structure or ground state is in some doubt; see the notes after the results.", "values": {"filled_shells": {"Ba 5p": {"electrons_per_atom": 5.9, "centre_eV": -13.79, "lower_mark_eV": -14.0, "upper_mark_eV": -13.1}, "Np 6d": {"electrons_per_atom": 1.3, "centre_eV": -5.26, "lower_mark_eV": -6.8, "upper_mark_eV": -4.0}, "Np 5f": {"electrons_per_atom": 4.2, "centre_eV": -0.47, "lower_mark_eV": -3.3, "upper_mark_eV": -0.1}, "Ta 5d": {"electrons_per_atom": 2.4, "centre_eV": -6.12, "lower_mark_eV": -6.8, "upper_mark_eV": -4.9}, "O 2p": {"electrons_per_atom": 5.0, "centre_eV": -4.71, "lower_mark_eV": -6.4, "upper_mark_eV": -3.5}}, "shares_within_0.3_eV_of_the_valence_band_top_percent": {"Np 5f": 89, "O 2p": 6, "Ta 5d": 2, "Ba 5d": 1, "the rest": 1}, "shares_within_0.3_eV_of_the_conduction_band_bottom_percent": {"Ta 5d": 54, "Np 6d": 26, "Ba 5d": 11, "O 2p": 5, "Np 5f": 2, "the rest": 2}, "shares_of_the_highest_filled_state_percent": {"Np 5f": 89, "O 2p": 8, "Ta 5d": 1, "Ba 5d": 1, "the rest": 1}, "shares_of_the_lowest_empty_state_percent": {"Ta 5d": 47, "Np 6d": 32, "Ba 5d": 14, "O 2p": 6, "the rest": 2}}, "structure": {"cell": {"a": 10.477, "b": 6.046, "c": 6.127, "beta": 124.98}, "sites": [["Ba", "4i", 0.2471, 0, 0.7392], ["Np", "2a", 0, 0, 0], ["Ta", "2d", 0, 0.5, 0.5], ["O", "4i", 0.2713, 0, 0.2084], ["O", "8j", 0.0358, 0.2668, 0.3086]], "relaxed_in": "r²SCAN+U (U = 1 eV on Np)", "starting_structure": "a calculated one from the Open Quantum Materials Database"}, "ground_state": {"method": "r²SCAN+U", "program": "dft", "energy_above_hull_meV_per_atom": 0, "magnetic_order": "antiferromagnetic"}, "notes_on_the_results": {"notes": ["The highest energy at which Ba 5p holds most of the states is −13.59 eV, and the next band begins 6.60 eV above that.", "The remaining notes are on the crystal's structure and ground state.", "The crystal's relaxation began in space group P-1 with 10 atoms in the primitive cell, and ended within 0.03 Å of the higher symmetry of space group C2/m.", "The electrons with a U may settle in several states, and this is the lowest that a search found in this cell."]}, "run_times": {"this_property": ["r²SCAN+U single point with density of states, 2 runs (20 atoms, 75 k-points, 726-point k-mesh for the density of states, spin-polarised): 1.9 to 3.0 min each on 16 vCPUs (AMD EPYC).", "Of these, the runs added for the analysis of the shells (methods run: r²SCAN+U) used 31 vCPU-minutes.", "Of these, the runs added for the analysis of the band edges (methods run: r²SCAN+U) used 48 vCPU-minutes.", "A calculation may also rest on runs that weren't added for it."]}}